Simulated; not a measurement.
{"subject": "Diffusion of one W adatom on bare β-Si₃N₄(0001)", "series": ["Adatoms on bare β-Si₃N₄(0001), in which the adatom changes", "W adatoms on bare faces of compounds and semiconductors, in which the substrate changes"], "substrate": "The cell has H₁₈N₆₀Si₄₅ and one adatom, in 13.16 × 13.16 Å at 120°, and is 22.8 Å high. The slab was cut from the bulk crystal, with five atomic planes. Its lowest layers are held at the bulk's places, and their cut bonds are capped with H. Its top was annealed with the learned potential PET-MAD-S 1.6, and r²SCAN+rVV10 then chose among several forms. Its lattice constants are r²SCAN+rVV10's. This is the cleaved face, whose threefold Si and twofold N atoms have states in the gap. The crystal's own narrow channels run straight through the slab, to its held back. So a structure in which the slab's atoms have moved far can count some of that gain as binding. The clean slab was relaxed in each semilocal method, also from one random shake, which found nothing lower by over 0.02 eV.", "method": {"r²SCAN+rVV10": "Plane-wave PAW in the DFT code, with a cutoff of 510 eV (the middle of a smooth one), 2 × 2 k-points centred on Γ, Gaussian smearing of 0.01 eV extrapolated to zero, and a dipole correction. Spin is collinear, with a free moment. Each site and saddle is converged to 0.03 eV/Å on DFT's own forces, and each saddle's DFT curvature along its path is negative or nearly zero, unless a doubt says otherwise. Forces had an SCF tolerance of 1e-6 eV an atom, which is looser than the default. Each energy had the default, and the program's search for lower electronic states.", "rev-vdW-DF2": "Converged in the same way in the same cell, with a cutoff of 510 eV. r²SCAN+rVV10's points didn't give its barriers, so it had a search of its own, from those paths.", "PBEsol": "Converged in the same way in the same cell, with a cutoff of 510 eV. It had a search of its own, from r²SCAN+rVV10's paths.", "HSE06+D3(BJ)": "Single points on r²SCAN+rVV10's structures, at 510 eV, with the search for lower electronic states. D3 has its published weights, under which its coefficients can jump along a path, so the barriers are HSE06's without it. Only each route's highest saddle was repeated.", "search": "The learned potential PET-MAD-S v1.6.0 and then PET-OMat-S v1.0.0, corrected to this case's 224 r²SCAN+rVV10 points, proposed the structures. From 17 unlike places it found 11 sites and traced 23 paths between sites. Exchange with the surface's atoms isn't covered. Every energy here is DFT's, but which sites a saddle joins, and the stability of each point in other directions, rest on that corrected potential. Further rounds let routes stop at minima beneath the surface that lie above the lowest site, but DFT converged no lower route, so the sites and routes are the earlier rounds'.", "left_out": "The energies have no zero-point or thermal part, and no spin–orbit coupling. The cell is neutral, and the surface has no defects but those named."}, "known_errors": ["Against 87 measured barriers on flat faces, mostly of metals, r²SCAN+rVV10's median error is 26% (0.08 eV), more often too high than too low, which misses our mark of 20%. Between cases that share an adatom or a substrate and differ by over 0.1 eV, it has the right order in 169 of 186 pairs, with a mean error of 47% of the mean difference. The measurements have errors too, and those of different laboratories sometimes differ severalfold. Only 9 of them aren't on metals (Ge(001), Si(001), TiO2(110), graphene), and there the median error is 31% (0.09 eV), or 26% in PBEsol.", "Against 26 measured adsorption energies of metal atoms, nearly all on metals, r²SCAN+rVV10's median error is 26% (0.53 eV; always guessing the measured median gives 15%), and it binds too strongly in 21. That misses our mark of 10%.", "A harder search from other starts, begun on another potential, was made for 19 random cases of this sort (4 slower ones, on the less symmetric faces above all, had not ended, and may do worse). It changed 1 of 18 barriers by over 0.03 eV (+0.12 eV), and 3 more had a value in only one of the searches. Rearranged structures are only met by chance, and it met one over 0.1 eV below the usual search's lowest in 4 of those cases. In one its lowest site was 0.1 eV (3%) lower.", "Thicker or wider slabs of this sort weren't tried with an adatom."], "meanings": "An adsorption energy is from the clean slab and the free atom, and is negative where the atom binds. A barrier for hopping is the highest saddle on the lowest route that was found from the adatom's lowest site to a copy of it, less that site's energy. A structure counts as rearranged, and not as a site, if an atom of the slab has left its place, or if the adatom lies over 2 Å below where it would touch the slab from above (by covalent radii).", "doubts": ["Some of these results are doubtful; see the notes after them."], "energies_eV": {"adsorption energy": {"rev-vdW-DF2": -7.381}, "adsorption energy in the rearranged structure": {"r²SCAN+rVV10": -7.049}}, "not_found": ["rev-vdW-DF2 has no barrier for hopping in the easiest direction, as its search ended with no route whose site and highest saddle it had both matched to converged ones.", "PBEsol has no barrier for hopping in the easiest direction, as its search ended with no route whose site and highest saddle it had both matched to converged ones.", "The barrier for hopping in the easiest direction isn't given in r²SCAN+rVV10, as its search traced no route from its lowest known site. ", "The barrier for hopping in the easiest direction isn't given in HSE06, as it only repeated a site that isn't r²SCAN+rVV10's lowest.", "The adsorption energy isn't given in r²SCAN+rVV10 and PBEsol, as a site from another search is lower.", "The adsorption energy isn't given in HSE06+D3(BJ), as it only repeated a site that isn't r²SCAN+rVV10's lowest."], "sites_and_saddles_in_r²SCAN+rVV10": {"lowest site": {"nearest_neighbours_A": "1 N at 1.79, 1 N at 2.05, 1 Si at 2.49", "height_over_the_clean_slab's_outermost_atom_A": 0.42, "most_displaced_atom_of_the_slab": "Si, by 1.16 Å, with its neighbours 1 N at 1.74, 1 N at 1.77, 1 N at 1.80, 1 W at 2.49 Å", "adatom's_Bader_charge_e": 1.35, "adatom's_Hirshfeld_moment_muB": 1.81, "cell's_moment_muB": 2.0, "highest_filled_and_lowest_empty_level_at_the_sampled_k_points_from_the_vacuum_eV": {"r²SCAN+rVV10": [-5.55, -3.97], "HSE06+D3(BJ)": [-5.83, -3.54]}, "atoms_around_the_adatom_A": "W 0.00 0.00 0.00; N -0.62 -1.55 -0.65; N 0.59 1.82 -0.73; Si -2.29 0.73 -0.65; N -1.45 0.81 -2.21; Si 2.31 1.82 -0.65; Si -0.32 2.13 -2.16; N 2.85 -1.24 -0.66; Si -0.64 -2.52 -2.09; Si 2.15 -2.66 -0.90; N -3.69 -0.28 -0.40; N 2.84 1.12 -2.15; N 1.07 -2.87 -2.19; Si -1.87 -0.11 -3.59; Si 3.46 -0.50 -2.07; N -3.36 2.16 -0.75; N -1.11 -1.67 -3.56"}, "saddle of the hop, whose barrier isn't given": {"nearest_neighbours_A": "1 N at 1.74, 1 N at 2.01, 1 Si at 2.43", "height_over_the_clean_slab's_outermost_atom_A": 0.57, "most_displaced_atom_of_the_slab": "Si, by 2.29 Å, with its neighbours 1 N at 1.73, 1 N at 2.03, 1 Si at 2.37, 1 W at 2.43 Å", "adatom's_Bader_charge_e": 1.43, "adatom's_Hirshfeld_moment_muB": 1.77, "cell's_moment_muB": 2.0, "highest_filled_and_lowest_empty_level_at_the_sampled_k_points_from_the_vacuum_eV": {"r²SCAN+rVV10": [-5.34, -3.89], "HSE06+D3(BJ)": [-5.72, -3.56]}, "adatom's_rough_share_of_the_motion_along_the_path": 0.24, "atoms_around_the_adatom_A": "W 0.00 0.00 0.00; N 0.88 -1.29 -0.75; N -1.97 0.16 -0.37; Si 2.01 1.23 -0.58; N 0.84 1.28 -2.25; Si -2.71 -1.26 -1.01; Si -2.52 1.63 -1.04; Si 1.21 -2.07 -2.27; N -1.61 2.95 -0.83; N -1.87 -2.10 -2.24; Si 0.15 0.48 -3.64; N 2.43 2.87 -0.95; N 0.78 -1.15 -3.69; N -1.61 0.29 -3.63; Si 1.53 2.87 -2.39"}, "other site 1": {"nearest_neighbours_A": "1 N at 1.81, 1 N at 2.02, 1 N at 2.30, 1 Si at 2.44", "height_over_the_clean_slab's_outermost_atom_A": 0.09, "most_displaced_atom_of_the_slab": "Si, by 1.26 Å, with its neighbours 1 N at 1.73, 1 N at 1.76, 1 N at 1.82, 1 W at 2.44 Å", "adatom's_Bader_charge_e": 1.53, "adatom's_Hirshfeld_moment_muB": -1.03, "highest_filled_and_lowest_empty_level_at_the_sampled_k_points_from_the_vacuum_eV": {"r²SCAN+rVV10": [-5.51, -3.95]}}, "other site 2": {"nearest_neighbours_A": "1 N at 1.94, 1 N at 2.17, 1 N at 2.35, 1 Si at 2.45, 1 Si at 2.48", "height_over_the_clean_slab's_outermost_atom_A": 0.36, "most_displaced_atom_of_the_slab": "N, by 0.50 Å", "adatom's_Bader_charge_e": 1.35, "adatom's_Hirshfeld_moment_muB": 1.89, "cell's_moment_muB": 2.0, "highest_filled_and_lowest_empty_level_at_the_sampled_k_points_from_the_vacuum_eV": {"r²SCAN+rVV10": [-5.4, -3.82]}, "atoms_around_the_adatom_A": "W 0.00 0.00 0.00; N -0.06 1.80 -0.73; N -1.38 -1.53 -0.67; N 1.90 -1.24 -0.63; Si -2.38 -0.11 -0.55; Si 1.67 1.76 -0.51; N -2.18 0.71 -2.11; Si -1.10 2.06 -2.08; N 2.19 1.10 -2.08; Si 1.43 -2.78 -0.88; Si 2.75 -0.52 -2.00; Si -1.34 -2.57 -2.03; N 0.36 -2.97 -2.15; N -0.10 2.02 -3.52; N 2.31 3.45 -0.35"}, "rearranged structure": {"nearest_neighbours_A": "1 N at 1.77, 1 N at 2.08, 1 N at 2.22, 1 Si at 2.45", "height_over_the_clean_slab's_outermost_atom_A": -0.02, "most_displaced_atom_of_the_slab": "N, by 2.23 Å, with its neighbours 1 Si at 1.74, 1 W at 1.77 Å", "adatom's_Bader_charge_e": 1.62, "adatom's_Hirshfeld_moment_muB": 0.83, "highest_filled_and_lowest_empty_level_at_the_sampled_k_points_from_the_vacuum_eV": {"r²SCAN+rVV10": [-5.76, -4.17]}, "atoms_around_the_adatom_A": "W 0.00 0.00 0.00; N -0.92 -1.03 1.11; N 2.02 -0.36 -0.38; N -0.66 -1.42 -1.57; Si 2.04 1.34 -0.21; Si -1.21 2.22 -0.38; Si -1.74 -1.97 -0.09; N 1.72 1.95 -1.82; N -0.43 0.87 -3.10; Si 2.49 -1.36 -1.66; Si -1.12 -0.70 -3.13; Si 0.06 -3.07 -1.66; Si 1.29 1.04 -3.17; N -2.39 2.21 -1.68; N -0.45 3.64 -0.23; N -0.99 -3.53 -0.29; N -3.37 -1.55 -0.23; N 1.76 -2.94 -1.55; N 1.99 -0.55 -3.15; Si -1.46 2.30 -3.13"}}, "in_the_other_searches": {"rev-vdW-DF2": {"lowest site": {"nearest_neighbours_A": "2 N at 2.01, 1 N at 2.26, 1 Si at 2.52, 1 Si at 2.78", "size_of_the_adatom's_moment_muB": 1.8}}}, "clean_surface": {"band_edges_on_a_Γ_centred_3x3_mesh_from_the_vacuum_eV": {"r²SCAN+rVV10": [-6.19, -3.34], "HSE06+D3(BJ)": [-6.75, -3.02]}, "the_same_at_the_k_points_of_the_adatom's_runs,_which_can_miss_the_edges": {"r²SCAN+rVV10": [-6.19, -3.35], "HSE06+D3(BJ)": [-6.75, -3.03]}}, "free_atom": {"moment_muB": {"r²SCAN+rVV10": 6.0, "rev-vdW-DF2": 6.0, "PBEsol": 6.0, "HSE06+D3(BJ)": 6.0}, "note": "Each is that method's lowest state, while the real atom has 4 unpaired electrons (by ASE's table)."}, "notes_on_the_results": {"doubts": ["The search in r²SCAN+rVV10 ended with a site or path that DFT hadn't converged and that might change a barrier.", "The search in rev-vdW-DF2 and PBEsol stopped at its limit of paths or time, with rival routes untraced, so a barrier may be too high.", "r²SCAN+rVV10 converged on a lower minimum than the one given, which the search's last paths don't include, so it may have missed a lower site.", "The search met a structure in which the atom has gone beneath the surface, or displaced or reacted with its atoms, and which is 0.23 eV lower in r²SCAN+rVV10 and 0.04 eV lower in rev-vdW-DF2. So any barriers are those of a metastable adatom, and the barrier to that structure, which wasn't calculated, may be lower.", "In r²SCAN+rVV10 a path between sites that is lower than the hop leads down into a rearranged structure, on the corrected potential. It wasn't counted as a hop, so the atom may well sink or react before it hops, and no rates are given.", "At the rearranged structure an atom far from the adatom has moved by 1.6 Å, so its energy probably depends on the cell's size.", "For the lowest site, the program warned in HSE06+D3(BJ) of changed filling.", "In HSE06+D3(BJ) the spin differs between a site and its saddle. The barrier assumes that it changes freely, and a crossing of the two states elsewhere on the path could lie higher."]}, "run_times": ["r²SCAN+rVV10 relaxation of a clean slab (123 atoms): 97 s on 16 vCPUs (AMD EPYC).", "search for sites and paths on the learned potential PET-MAD-S v1.6.0 (124 atoms): 1,186 s on 16 vCPUs (AMD EPYC).", "r²SCAN+rVV10 single points that steer the search in the DFT code, 22 runs (124 atoms): 104 to 552 s each on 16 vCPUs (AMD EPYC, AMD EPYC 9755, AMD EPYC 9R45, Intel Xeon, Intel Xeon 6975P-C, Intel Xeon Platinum 8488C).", "search for sites and paths on the learned potential PET-OMat-S v1.0.0, corrected to the DFT points so far, 33 runs (124 atoms): 1,483 to 11,957 s each on 16 vCPUs (AMD EPYC, Intel Xeon).", "r²SCAN+rVV10 points that settle a minimum, and its search for lower states, in the DFT code, 9 runs (124 atoms): 486 to 2,162 s each on 16 vCPUs (AMD EPYC, AMD EPYC 9755, Intel Xeon, Intel Xeon 6975P-C).", "r²SCAN+rVV10 points that settle a saddle, and its search for lower states, in the DFT code, 10 runs (124 atoms): 552 to 6,172 s each on 16 vCPUs (AMD EPYC, Intel Xeon, Intel Xeon 6975P-C).", "r²SCAN+rVV10 single points that steer the search in the DFT code, 8 runs (124 atoms): 13 to 36 s each on one H100.", "r²SCAN+rVV10 points that settle a saddle, and its search for lower states, in the DFT code, 4 runs (124 atoms): 36 to 121 s each on one H100.", "r²SCAN+rVV10 single point of a clean slab, with the search for lower states, in the DFT code (123 atoms): 93 s on 16 vCPUs (AMD EPYC).", "r²SCAN+rVV10 states of a free atom in the DFT code (1 atoms): 32 s on 8 vCPUs (AMD EPYC).", "r²SCAN+rVV10 single point of a clean slab, for its band edges, in the DFT code (123 atoms): 9 s on one H200.", "rev-vdW-DF2 relaxation of a clean slab, 2 runs (123 atoms): 43 to 146 s each on 16 vCPUs (AMD EPYC).", "rev-vdW-DF2 single point of a clean slab, with the search for lower states, in the DFT code (123 atoms): 86 s on 16 vCPUs (AMD EPYC).", "rev-vdW-DF2 states of a free atom in the DFT code (1 atoms): 27 s on 8 vCPUs (AMD EPYC).", "rev-vdW-DF2 points that settle a minimum, and its search for lower states, in the DFT code, 7 runs (124 atoms): 31 to 68 s each on one H100.", "rev-vdW-DF2 points that settle a saddle, and its search for lower states, in the DFT code, 6 runs (124 atoms): 56 to 148 s each on one H100.", "rev-vdW-DF2 single points that steer the search in the DFT code, 18 runs (124 atoms): 17 to 33 s each on one H100.", "PBEsol relaxation of a clean slab, 2 runs (123 atoms): 29 to 96 s each on 16 vCPUs (AMD EPYC).", "PBEsol single point of a clean slab, with the search for lower states, in the DFT code (123 atoms): 79 s on 16 vCPUs (AMD EPYC).", "PBEsol states of a free atom in the DFT code (1 atoms): 14 s on 8 vCPUs (AMD EPYC).", "PBEsol points that settle a minimum, and its search for lower states, in the DFT code, 8 runs (124 atoms): 34 to 87 s each on one H100.", "PBEsol points that settle a saddle, and its search for lower states, in the DFT code, 6 runs (124 atoms): 41 to 75 s each on one H100.", "PBEsol single points that steer the search in the DFT code, 27 runs (124 atoms): 13 to 34 s each on one H100.", "HSE06+D3(BJ) single point of a clean slab, with the search for lower states, in the DFT code (123 atoms): 34 s on one H100.", "HSE06+D3(BJ) states of a free atom in the DFT code (1 atoms): 36 s on 8 vCPUs (AMD EPYC).", "HSE06+D3(BJ) single point of a clean slab, for its band edges, in the DFT code (123 atoms): 9 s on one H100.", "HSE06+D3(BJ) single points, with the search for lower states, in the DFT code (124 atoms): 135 s on one H100.", "r²SCAN+rVV10 points that settle a minimum, and its search for lower states, in the DFT code, 2 runs (124 atoms): 33 to 44 s each on one H100."]}